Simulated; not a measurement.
{"formula": "KZnUN3", "space_group": "P2_1/m", "property": "spin–orbit splittings at the band edges", "method": {"name": "r²SCAN with spin–orbit coupling", "program": "dft", "known_error": "In our tests on 11 semiconductors with no atom heavier than tellurium, r²SCAN's split-off energies were typically 5% under the measured ones (in Carrier and Wei, arXiv:cond-mat/0403409), while its gaps are usually too narrow, and its spin splittings have had only one test against measurement (Sakano et al., arXiv:1205.3005)."}, "notes": ["The bands, and so the gap, were made self-consistent with spin–orbit coupling, with no atom moved.", "The crystal has an inversion, which with time reversal keeps every level twofold, so no band's spins are split.", "Coordinates of k are in the reciprocal axes of the conventional cell.", "The remaining notes are on the crystal's structure and ground state.", "In our tests against measurement, r²SCAN bound U₂N₃ too strongly, by 0.12 to 0.15 eV per atom, though it had UN's formation energy right.", "The gap in r²SCAN is typically 20 to 30% too narrow, by our tests.", "With spin–orbit coupling a gap in r²SCAN is usually too narrow, so it needn't be nearer the real one than the gap without."], "structure": {"cell": {"a": 6.924, "b": 3.54, "c": 8.901, "beta": 109.55}, "sites": [["K", "2e", 0.1603, 0.25, 0.2073], ["Zn", "2e", 0.8556, 0.25, 0.4425], ["U", "2e", 0.3629, 0.25, 0.8275], ["N", "2e", 0.0574, 0.25, 0.6605], ["N", "2e", 0.5755, 0.25, 0.2906], ["N", "2e", 0.665, 0.25, 0.021]], "relaxed_in": "r²SCAN", "starting_structure": "a calculated one from the Alexandria database"}, "values": {"r²SCAN_gap_without_the_coupling_eV": 1.17, "r²SCAN_gap_with_the_coupling_eV": 1.06, "valence_top_at": "Γ", "conduction_bottom_at": "zone-boundary point k = (0.5, 0, 0)", "valence_spin_splitting_meV": 0, "valence_spin_splitting_coefficient_α_eV_Å": 0, "conduction_spin_splitting_meV": 0, "conduction_spin_splitting_coefficient_α_eV_Å": 0}, "ground_state": {"method": "r²SCAN", "program": "dft", "energy_above_hull_meV_per_atom": 48, "magnetic_order": "none"}, "notes_on_the_results": {"notes": ["Without the coupling, neither edge is a threefold level that lies clear of the other bands, so no split-off energy is given."]}, "run_times": {"this_property": ["r²SCAN+SOC single point with band energies (12 atoms, 48 k-points, with a search for the band edges over many further k-points): 12 s on 16 vCPUs (Intel Xeon)."]}}